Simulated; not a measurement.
{"formula": "C12H7Cl3", "space_group": "P-1", "property": "relaxed structure and formation energy", "method": {"name": "r²SCAN+rVV10", "program": "dft", "known_error": "On molecular and organic crystals with hydrogen in our tests, none with a Hubbard U, it put 14 formation energies 0.1 eV per atom below their measured enthalpies, and made volumes 5% too small, on average. Its competing phases and elements may have used any of our builds. Put on one zero, their energies agreed within 0.13 meV per atom in nine of ten, but about one magnetic run in fifty ended in another state."}, "notes": ["A learned potential took the relaxation's first steps, and DFT finished it. No distortion of lower symmetry was looked for, except any that an order of spins or orbitals brings, so the crystal may be unstable against one.", "The hull is built from a list of measured and predicted phases of these elements, in the same method. Most of those were relaxed by a learned potential and then loosely by DFT, which in a few left the potential's cell as it was.", "The formation energy leaves out zero-point energy, which matters with so much hydrogen.", "The cohesive energy is relative to free atoms, and not to free molecules.", "An organic compound can lie far above the hull and still keep, since its bonds change only over high barriers.", "The groups are judged by their atoms' distances, and leave out bonds to metals.", "A label such as C1 counts that element's sites, in the structure's order.", "The formation energy is relative to graphite, H₂ molecules and Cl₂ molecules.", "Our list of phases has no other structure of this formula, so none was compared.", "In a crystal of molecules, the gap in r²SCAN+rVV10 was typically 35 to 45% narrower than by G₀W₀ in our tests."], "structure": {"cell": {"a": 3.771, "b": 11.356, "c": 12.99, "alpha": 109.76, "beta": 93.7, "gamma": 98.73}, "sites": [["C", "2i", -0.0053, 0.0555, 0.2018], ["C", "2i", 0.0405, 0.7055, 0.8674], ["C", "2i", 0.0447, 0.2886, 0.2373], ["C", "2i", 0.0563, 0.8243, 0.7315], ["C", "2i", 0.072, 0.0473, 0.7629], ["C", "2i", 0.0831, 0.402, 0.1078], ["C", "2i", 0.1771, 0.8101, 0.6292], ["C", "2i", 0.1922, 0.0323, 0.661], ["C", "2i", 0.2448, 0.9132, 0.5941], ["C", "2i", 0.2505, 0.3986, 0.3167], ["C", "2i", 0.2933, 0.5085, 0.1878], ["C", "2i", 0.3739, 0.5071, 0.2935], ["H", "2i", 0.015, 0.4028, 0.026], ["H", "2i", 0.0211, 0.1389, 0.8145], ["H", "2i", 0.0988, 0.0434, 0.1239], ["H", "2i", 0.2216, 0.7177, 0.5771], ["H", "2i", 0.244, 0.1133, 0.6342], ["H", "2i", 0.3224, 0.3982, 0.3986], ["H", "2i", 0.3408, 0.9002, 0.5148], ["Cl", "2i", 0.3149, 0.8312, 0.9719], ["Cl", "2i", 0.3684, 0.3621, 0.604], ["Cl", "2i", 0.4513, 0.6401, 0.1548]], "relaxed_in": "r²SCAN+rVV10", "before_relaxation": {"source": "a measured one from the Crystallography Open Database", "space_group": "P-1", "cell": {"a": 3.85, "b": 11.448, "c": 13.05, "alpha": 109.84, "beta": 92.99, "gamma": 99.2}, "sites": [["C", "2i", 0, 0.0555, 0.2032], ["C", "2i", 0.0374, 0.7058, 0.8653], ["C", "2i", 0.0512, 0.2882, 0.2378], ["C", "2i", 0.0523, 0.8252, 0.7306], ["C", "2i", 0.0716, 0.0463, 0.7617], ["C", "2i", 0.0806, 0.4012, 0.1094], ["C", "2i", 0.1757, 0.8109, 0.6294], ["C", "2i", 0.196, 0.0316, 0.661], ["C", "2i", 0.2473, 0.9132, 0.5947], ["C", "2i", 0.2574, 0.3972, 0.3159], ["C", "2i", 0.2898, 0.5068, 0.1883], ["C", "2i", 0.3754, 0.505, 0.2923], ["H", "2i", 0.0184, 0.4022, 0.0383], ["H", "2i", 0.0352, 0.1271, 0.807], ["H", "2i", 0.0848, 0.0444, 0.1341], ["H", "2i", 0.2112, 0.7302, 0.5837], ["H", "2i", 0.2458, 0.1019, 0.6375], ["H", "2i", 0.3184, 0.3971, 0.3874], ["H", "2i", 0.3314, 0.9024, 0.5255], ["Cl", "2i", 0.3097, 0.8312, 0.9683], ["Cl", "2i", 0.3682, 0.3646, 0.6068], ["Cl", "2i", 0.4405, 0.6383, 0.1547]]}}, "values": {"formation_energy_eV_per_atom": -0.038, "energy_above_hull_meV_per_atom": 193, "cohesive_energy_eV_per_atom": 5.17, "band_gap_eV": 3.21, "gap_is_direct": false, "least_direct_gap_eV": 3.52, "density_g_per_cm3": 1.67, "volume_Å3_per_atom": 11.67, "magnetic_order": "none", "covalent_groups_of_non_metals_per_formula_unit": {"C12H7Cl3": 1}, "dimensions_of_bonding": 0, "is_polar": false, "nearest_neighbours_Å": {"C–H": 1.08, "C–C": 1.38, "C–Cl": 1.72}, "neighbours": {"C1, C5, C6, C7, C8, C9 and C10": "1 H at 1.08 Å and 2 C at 1.38 to 1.40 Å (C–C–C 120 to 122°)", "C2, C11 and C12": "2 C at 1.38 to 1.40 Å (119 to 122° apart) and 1 Cl at 1.72 to 1.74 Å", "C3 and C4": "3 C at 1.40 to 1.48 Å", "H1, H2, H3, H4, H5, H6 and H7": "1 C at 1.08 Å", "Cl1, Cl2 and Cl3": "1 C at 1.72 to 1.74 Å"}, "lowest_mixture_of_other_formulas": [{"formula": "C", "share_of_atoms": 0.5}, {"formula": "HCl", "space_group": "Cmc2_1", "share_of_atoms": 0.273, "formation_energy_eV_per_atom": -0.632, "structure_is_from": "the Materials Project"}, {"formula": "CH4", "space_group": "I-43m", "share_of_atoms": 0.227, "formation_energy_eV_per_atom": -0.258, "structure_is_from": "the Materials Project"}], "energy_above_that_mixture_meV_per_atom": 193}, "measured": ["Measured at 90 K: a = 3.850 Å, b = 11.448 Å, c = 13.050 Å, α = 109.84°, β = 92.99° and γ = 99.20° (Kania-Korwel et al., Acta Crystallographica E, 2004; COD 2204130). The relaxed volume is 3.2% smaller. In the measured cell, the relaxed fractional coordinates put every atom but H within 0.05 Å of its measured place, and every H within 0.17 Å. A measured place of H is often rough, above all where it was found with X-rays, which hardly see H and put it too near the atom that it is bonded to.", "Measured: volume 12.06 Å³/atom (90 K, diffraction)."], "notes_on_the_results": {"notes": ["The strongest bonds, judged by their lengths, form separate C₁₂H₇Cl₃ groups, and the shortest contact between those is H–H at 2.39 Å. Between atoms other than H it is C–Cl at 3.35 Å.", "No moments survive from a start with parallel spins.", "The band gap is indirect, from the zone-boundary point k = (0, 0.5, 0) to the zone-boundary point k = (0.5, 0, −0.5). The least direct gap lies at the zone-boundary point k = (0, 0.5, −0.5). Here k is in the reciprocal axes of the conventional cell."]}, "run_times": {"relaxation_and_ground_state": ["The learned potential PET-MAD, first guess at the structure, which DFT may not use (44 atoms): 36 s on 4 vCPUs (AMD EPYC).", "r²SCAN+rVV10 single point (44 atoms, 20 k-points, spin-polarised): 13 s on 16 vCPUs (AMD EPYC).", "r²SCAN+rVV10 relaxation, 3 runs (44 atoms): from 8 s (20 k-points, 2 steps) to 24 s (20 k-points, 12 steps) on 16 vCPUs (AMD EPYC), summing to 50 s.", "r²SCAN+rVV10 single point with band energies, 3 runs (44 atoms, 20 k-points): from 8 s (bands at 15 k-points) to 16 s (bands at 51 k-points) on 16 vCPUs (AMD EPYC), summing to 36 s.", "Together these used 29 vCPU-minutes."]}}